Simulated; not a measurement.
{"formula": "MnNi3Al2", "space_group": "P-3m1", "property": "surface energy and work function", "of": {"face": "(0 0 0 1)", "termination": "half a plane of Ni, with Al at 0.86 Å beneath it as cut"}, "method": {"name": "r²SCAN on a slab", "program": "dft", "known_error": "In our r²SCAN tests on four faces of Fe and Ni, work functions were 0.25 to 1.0 eV too low, and Fe's mean surface energy matched measurement; other magnets' are untested."}, "notes": ["The slab was started in the crystal's magnetic order, and no other was tried at the face.", "The surface stress is rough: in our test on one face of a metal, it went from 0.8 to 1.9 N/m with the mesh and the thickness.", "The moments are sizes, for each element's outermost atoms, however deep those lie. Each is within a sphere whose radius is about 0.4 of its atom's shortest bond, so a change in that bond at the face changes the value by that alone.", "The cut leaves half of one plane on each side, and a face that ends in a whole plane can have very different values.", "The cut breaks 35.1 Ni–Al (2.49 to 2.50 Å), 21.1 Al–Al (2.90 Å), 21.1 Ni–Ni (2.86 Å) and 7.0 Mn–Ni (2.50 Å) bonds per nm², for the two new faces together.", "The slab is bare and stoichiometric. A learned potential (PET-OMat) chose its cut and starting positions, from which r²SCAN relaxed it. A reconstruction may have been missed, and no other thickness was tried.", "The remaining notes are on the crystal's structure and ground state.", "r²SCAN can give a metal moments that are too large, or that the real one lacks, and can choose the wrong order."], "structure": {"cell": {"a": 4.056, "c": 5.006}, "sites": [["Mn", "1a", 0, 0, 0], ["Ni", "1b", 0, 0, 0.5], ["Ni", "2d", "1/3", "2/3", 0.1705], ["Al", "2d", "1/3", "2/3", 0.6708]], "relaxed_in": "r²SCAN", "starting_structure": "a calculated one from the Alexandria database", "slab": {"atoms": 48, "thickness_A": 20.0, "surface_cell": {"a": 4.06, "b": 7.02, "gamma": 90.0}}}, "values": {"surface_energy_J_per_m2": 2.12, "work_function_eV": 4.13, "tensile_surface_stress_averaged_over_directions_N_per_m": 1.4, "outer_atoms_move_out_from_slab_middle_A": {"Ni": -0.31}, "moment_within_spheres_of_topmost_atoms_μB": {"Ni": 0.25, "Mn": 3.45}, "their_moment_within_spheres_in_the_crystal_μB": {"Ni": 0.0, "Mn": 3.61}}, "ground_state": {"method": "r²SCAN", "program": "dft", "energy_above_hull_meV_per_atom": 10, "magnetic_order": "antiferromagnetic"}, "notes_on_the_results": {"notes": ["Another cut of this face gives 2.18 J/m², as the mean of its two sides."]}, "run_times": {"this_property": ["The learned potential PET-OMat, first guess at the structure, which DFT may not use (12 atoms): 6 s on 4 vCPUs (AMD EPYC).", "The learned potential PET-OMat, screening and relaxations of candidate slabs, 4 runs: from 28 s (at most 96 atoms, 1 face) to 2.7 min (at most 96 atoms, 12 faces) on 16 vCPUs (AMD EPYC), summing to 4.4 min.", "r²SCAN relaxation in a fixed cell, 4 runs (spin-polarised, cell with vacuum): from 23 s (24 atoms, 81 k-points, 5 steps) to 4.3 min (48 atoms, 54 k-points, 5 steps) on 16 vCPUs, summing to 8.3 min.", "r²SCAN single point, 8 runs (spin-polarised): from 44 s (12 atoms, 1,372 k-points) to 5.7 min (48 atoms, 112 k-points, cell with vacuum) on 16 vCPUs, summing to 19 min.", "Together these used 8.5 vCPU-hours.", "These runs were for 4 cuts of its faces together."]}}